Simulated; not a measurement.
{"formula": "ZrCrGe", "space_group": "Pnma", "property": "magnetocrystalline anisotropy and orbital moments", "method": {"name": "r²SCAN with spin–orbit coupling, in the projected form, by second variation, summed by tetrahedra, without the spins' canting", "program": "dft", "known_error": "On 20 ferromagnetic metals in our tests, given their measured structures and orders, it had the measured easy direction for 16 and the anisotropy constant within a factor of two for 10, but another order can reverse its sign. r²SCAN has no unique form for spins that can tilt. On 60 random magnets with small cells, in the DFT code but with smearing, older PAW data and coarser k-meshes, the spin–orbit part in its multicollinear form, which we trust less, differed from the projected form's by a median of 21%, and had the other sign for 6."}, "notes": ["In the calculated order, spins are opposed in all of the Cr–Cr pairs at 2.75 Å and in none at 3.79 Å. The real crystal's pattern can be another.", "The anisotropy is for 0 K, and includes the dipolar energy. We haven't tested the orbital moments against measurements.", "The remaining notes are on the crystal's structure and ground state.", "r²SCAN puts the magnetic metals Cr, Fe and Co too low in energy beside many of their compounds, so one that has been made can seem unstable, most of all where that element is among its competing phases.", "r²SCAN can give a metal moments that are too large, or that the real one lacks, and can choose the wrong order.", "r²SCAN's large moments on Cr made several metals' volumes over 5% too large in our tests."], "values": {"anisotropy_constant_MJ_per_m3": 0.13, "anisotropy_energy_meV_per_magnetic_atom": 0.042, "easy_axis": "c", "hard_axis": "b", "direction_is_clear_of_the_k_point_error": true, "orbital_moments_μB": {"spins along c": {"Zr": -0.011, "Cr": -0.018}, "spins along a": {"Zr": -0.006, "Cr": -0.017}}}, "structure": {"cell": {"a": 6.789, "b": 3.791, "c": 8.035}, "sites": [["Zr", "4c", 0.0346, 0.25, 0.1706], ["Cr", "4c", 0.1296, 0.25, 0.5575], ["Ge", "4c", 0.2591, 0.25, 0.8627]], "relaxed_in": "r²SCAN", "starting_structure": "a calculated one from the Alexandria database"}, "ground_state": {"method": "r²SCAN", "program": "dft", "energy_above_hull_meV_per_atom": 22, "magnetic_order": "antiferromagnetic"}, "notes_on_the_results": {"notes": ["Spin–orbit coupling is added to the collinear state by second variation. In r²SCAN the spin moments within atomic spheres are Zr ±0.18, Cr ±2.97 μB.", "The easiest direction is c. Spins along a cost 0.042 meV per magnetic atom more, and along b, the hardest, 0.055. The barrier between the first two is K = 0.130 MJ/m³, to within about 0.026 from the k-points and how they are summed.", "In meV per magnetic atom, the energy along a less that along c is made of +0.0221 from spin–orbit coupling in second variation with smearing, +0.0036 from removing the smearing and +0.0164 from the dipolar fields between the atoms (without a sample's shape). Half the change in each element's spin–orbit energy is Zr +0.0125, Cr +0.0000, Ge +0.0086. That splits what two elements cause together equally between them, and would add up to the first part if second order were exact.", "Orbital moments are means over a site's atoms, projected on orthogonalised (Löwdin) atomic orbitals, in second variation, and positive where parallel to the atom's spin.", "The dipolar part is summed over the spin density of the run without spin–orbit coupling. It leaves out each atom's field on itself, taking an atom to be all the points that lie nearest to it. With touching spheres as the atoms, it would be +0.0165 meV per magnetic atom, in place of +0.0164.", "In its projected form, r²SCAN sees the spin density only along the direction that is being tested, so a tilt of the spins away from that direction has no exchange field. Symmetry lets the spins cant when they lie along some of these directions. The projected form leaves out the energy of that canting, which can exceed the whole anisotropy, and reverse its sign.", "The finest k-mesh has 2,000 points. The directions' energies are summed on it by tetrahedra, which have no smearing but converge more slowly with the k-mesh. The density, the spin and orbital moments and the elements' shares have a Gaussian smearing of 0.1 eV. The PAW data and the cutoff, of 528 eV, are the defaults of the DFT code.", "The remaining notes are on the crystal's structure and ground state.", "The crystal lies 22 meV per atom above another structure of this formula, one built by analogy with a form of ZrVGe, in space group I4/mmm."]}, "run_times": {"this_property": ["r²SCAN single point (12 atoms, 250 k-points, spin-polarised): 44 s on 8 vCPUs (Intel Xeon).", "NumPy and SciPy, dipolar sum over the spin density: 6 s on 8 vCPUs (Intel Xeon).", "r²SCAN single point with force-theorem magnetic anisotropy, continued from the converged state (12 atoms, 250 k-points, 2,000-point k-mesh for the non-self-consistent bands, spin-polarised): 8.2 min on 8 vCPUs (Intel Xeon).", "Together these used 72 vCPU-minutes."]}}